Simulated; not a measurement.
{"formula": "Y12Ni5Bi", "space_group": "Immm", "property": "magnetic ground state among collinear orders", "method": {"name": "r²SCAN", "program": "dft", "known_error": "On metals of V to Ni other than oxides and halides in our tests, it told rightly whether a magnet has a net moment or is an antiferromagnet in 82 of 96, made strong magnets' net moments 14% too large on average, and gave moments to 13 of 22 that have no magnetic order. Its competing phases and elements may have used any of our builds. Put on one zero, their energies agreed within 0.13 meV per atom in nine of ten, but about one magnetic run in fifty ended in another state."}, "notes": ["The moments are spins alone, and a site's is that within a sphere whose radius is about 0.4 of its atom's shortest bond.", "A label such as Ni1 counts that element's sites, in the structure's order.", "The values with spin–orbit coupling rest on a further run, with no atom moved and the spins started along c. All the others leave it out.", "The polarisation is averaged over about 0.1 eV.", "Moments that are too large can reverse the polarisation's sign, as they do in iron.", "In our tests r²SCAN made most magnetic metals' net moments too large, a few by over half. A weak moment can be several times too large, and even a large one may not be real."], "caution": "Some of these results are doubtful; see the notes after them.", "values": {"magnetic_order": "ferromagnetic", "kind_of_order_is_decided_in_this_method": false, "net_moment_μB_per_formula_unit": 0.53, "magnetisation_T": 0.013, "site_moments_μB": {"Ni1": 0.13}, "spin_polarisation_at_fermi_level_percent": 3, "with_spin_orbit": {"net_spin_moment_μB_per_formula_unit": 0.58}, "without_it_on_the_same_k_points": {"net_spin_moment_μB_per_formula_unit": 0.59}, "list_of_orders": [{"order": "parallel spins", "energy_meV_per_magnetic_atom": 0}, {"order": "no moments", "energy_meV_per_magnetic_atom": 9.2}]}, "structure": {"cell": {"a": 9.41, "b": 9.713, "c": 9.944}, "sites": [["Y", "8l", 0, 0.1944, 0.2021], ["Y", "8m", 0.3076, 0, 0.3214], ["Y", "8n", 0.2982, 0.1788, 0], ["Ni", "2a", 0, 0, 0], ["Ni", "4g", 0, 0.3698, 0], ["Ni", "4j", 0.5, 0, 0.1247], ["Bi", "2c", 0.5, 0.5, 0]], "relaxed_in": "r²SCAN", "starting_structure": "a calculated one from the Alexandria database"}, "ground_state": {"method": "r²SCAN", "program": "dft", "energy_above_hull_meV_per_atom": 1}, "notes_on_the_results": {"notes": ["By their coarse meshes of k-points, the list's energies can be several meV off.", "The magnetic order is undecided, since the lowest states are too close to rank with confidence. One of them has no moments, and the values are for another. DFT often gives a metal weak moments that the real one lacks, so this one's may not be real.", "This is the lowest state found from four collinear starts. The list's distances and energies, per magnetic atom, are from rougher runs with fewer k-points, on the structure relaxed from parallel spins. With the full k-points, and relaxed only where that promised a gain, the best other state lies 2.1 meV per magnetic atom higher. Most of the moment lies outside the spheres of the atoms that count as magnetic, so these energies aren't couplings between those atoms' spins. The atoms that count as magnetic here are 1/5 of the Ni."]}}